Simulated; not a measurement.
{"material": "amorphous SiO₂/largely crystalline HfO₂ with an oxide layer of Ra", "family": "dipole layers between amorphous silica and largely crystalline hafnia", "design": {"dopant": "Ra", "codopant": null, "share": 50}, "added_cations_1e14_per_cm2": {"Ra": 7.26}, "method": "Learned potentials made this structure. NEP89 quenched the two films, and PET-MAD relaxed them, and then, with every mass set to 25 u, melted the middle of the stack at 5000 K, held it at 3200 K for 4.5 ps, cooled it to 1400 K in 9 ps and then to 100 K, and relaxed it. r²SCAN at 500 eV (PAW, Γ point, dipole correction) then relaxed it for up to 12 steps, towards 0.12 eV/Å. Atoms tagged 0 stayed where the potentials put them, and those tagged 2 moved as one body. The undoped stacks' and crystalline oxides' values were calculated beforehand in the DFT code, with the same PAW files. A threshold shift is the vacuum step of a blank, which is the same stack with a layer of HfO₂, less this stack's.", "check_against_measurements": "This method missed its check: for six elements, differences between mean shifts were 0.32 V off, where 0.25 was allowed and predicting no change gives 0.44. That supports a large change's direction, and not its size. The other quantities are unchecked. No measured shift was compared for Ra.", "limits": "There is no silicon channel, gate metal or fixed charge, and the layer was put at the interface by hand. The potentials have no explicit long-range electrostatics. PET-MAD's energies favour large dipoles more than r²SCAN's do, so it probably exaggerates differences between layers. The slab's free faces can set its gap. The melt's height is fixed by an assumed volume for each oxide, which the added thickness mostly repeats.", "note": "This is one small glass. Its step scatters from glass to glass by 0.6 to 1.2 V, depending on the layer, so only the mean of many is a prediction. A state's shares are as the DFT code divides it among the atoms, and another division would give other shares.", "zero_of_the_shifts": "The blank only adds HfO₂ to HfO₂, which should shift nothing, yet its vacuum step lies 0.26 ± 0.05 V from that of the stack with no layer, for an unknown cause. So the zero of these shifts is unsure by about that much, and those from the blank were mostly more negative than the measured ones.", "threshold_shift_of_all_cells_V": {"mean": -1.057, "standard_error": 0.083, "cells": 127, "mean_from_the_stack_with_no_layer": -0.793}, "r2SCAN": {"vacuum_step_hafnia_less_silica_eV": -0.752, "slab_gap_eV": 3.183, "highest_filled_state_shares": {"O": 0.9, "Si": 0.0, "Hf": 0.03, "Ra": 0.07}, "lowest_empty_state_shares": {"O": 0.4, "Si": 0.0, "Hf": 0.58, "Ra": 0.02}, "threshold_shift_V": -0.923, "largest_force_left_eV_per_angstrom": 0.096, "dopants": {"Ra": {"effective_coordination_number": 5.89, "oxygen_bond_angstrom": 2.793, "share_of_its_oxygens_on_Si": 0.39, "share_of_its_oxygens_on_Hf": 0.74}}, "Si_O_Si_bridges": 44, "oxygens_on_one_Si": 8, "O_O_bonds": 0}, "structure_from_the_learned_potentials": {"cell_angstrom": [10.5, 10.5, 30.0], "elements": "O O O Si O O O Si Si Si O O O O Si O O O O O O O O O O Si Si O O O Si Si O Si O O Si O O O Si Si Si O Si O O Si O O O O O O O O Si O Si O O Si Si O Si O Si Si O Si O O O Hf O O Hf O O Hf O O O Hf O O Hf Hf Hf O O Hf Hf O O O Hf Hf O O O O O O O Hf O Hf Hf Hf O O O O O O O Hf O O Hf O O Hf O Hf O O O Hf Hf O Hf O O O O O O O O Hf Hf O Ra O Ra O O O Ra Ra Ra O Ra O O O Ra Ra", "tags": "1001110110101101100000101001101011100010000010100111001000101100001101112212211111121222211122112122221221111212122211112211211111112121122221211111111111111111", "positions_angstrom": [[7.048, 1.293, 12.104], [8.244, 7.063, 5.148], [1.873, 1.411, 6.967], [3.252, 4.186, 12.053], [0.724, 7.364, 12.127], [2.254, 6.242, 10.154], [1.326, 9.439, 7.236], [6.856, 6.555, 10.546], [9.797, 2.679, 9.576], [7.905, 9.722, 8.443], [7.302, 3.776, 11.862], [9.821, 8.393, 6.426], [8.185, 6.919, 11.361], [1.986, 3.273, 12.592], [4.308, 3.884, 6.356], [1.126, 0.845, 13.13], [5.728, 5.789, 11.484], [9.495, 9.501, 8.773], [7.973, 9.884, 5.233], [5.726, 4.216, 5.633], [7.394, 2.097, 5.5], [3.8, 10.243, 7.461], [9.783, 2.596, 12.977], [7.485, 3.846, 7.55], [7.221, 5.642, 9.277], [7.238, 3.66, 5.937], [0.405, 1.994, 6.716], [0.452, 2.298, 10.701], [6.839, 5.391, 13.808], [1.698, 5.361, 7.703], [2.155, 6.949, 11.61], [2.68, 9.256, 8.084], [3.559, 3.906, 10.506], [3.325, 9.694, 10.932], [8.415, 2.034, 10.088], [7.784, 0.582, 7.562], [1.443, 4.853, 6.172], [3.001, 4.612, 5.662], [5.882, 2.827, 9.958], [8.394, 4.509, 5.158], [8.338, 4.94, 8.407], [3.43, 1.327, 7.357], [1.965, 6.646, 8.642], [0.536, 7.417, 8.699], [6.053, 9.167, 10.684], [4.382, 4.26, 7.96], [9.472, 4.282, 9.436], [0.031, 8.687, 7.829], [7.431, 8.528, 7.405], [2.292, 9.683, 9.663], [3.279, 1.38, 14.778], [5.992, 7.749, 9.894], [0.649, 3.451, 6.08], [0.347, 5.81, 5.369], [7.272, 9.937, 9.89], [4.195, 2.248, 6.269], [9.213, 5.822, 5.684], [9.158, 5.789, 7.311], [6.123, 4.65, 12.578], [9.852, 1.128, 5.836], [4.649, 3.947, 12.906], [0.718, 2.226, 12.338], [8.248, 0.815, 6.009], [3.086, 7.684, 8.024], [8.273, 8.459, 5.989], [10.147, 2.132, 8.112], [2.637, 0.35, 13.672], [4.462, 3.281, 9.298], [3.798, 1.894, 8.829], [7.091, 2.394, 10.956], [3.274, 0.247, 12.156], [3.22, 8.204, 11.637], [9.152, 1.256, 22.576], [5.229, 10.092, 23.277], [2.212, 9.974, 17.397], [3.955, 2.95, 24.475], [5.428, 6.413, 22.964], [7.497, 3.314, 17.367], [9.931, 10.448, 20.542], [4.145, 4.59, 20.319], [5.297, 4.321, 18.728], [6.333, 8.976, 12.215], [10.295, 1.457, 18.386], [2.848, 7.975, 24.221], [10.221, 8.876, 18.155], [1.06, 4.626, 22.782], [5.322, 2.88, 22.934], [7.782, 1.213, 24.112], [0.391, 6.622, 22.764], [9.224, 4.703, 15.744], [9.006, 4.127, 22.327], [6.223, 2.446, 18.728], [2.608, 4.629, 24.084], [3.409, 9.93, 24.67], [3.457, 6.441, 16.214], [7.14, 7.125, 21.961], [10.49, 2.824, 23.041], [1.203, 3.144, 19.174], [6.027, 8.361, 23.766], [6.877, 6.2, 24.462], [3.814, 4.533, 22.439], [6.342, 4.598, 22.557], [2.396, 1.548, 19.193], [8.742, 9.734, 24.075], [1.154, 8.57, 23.312], [4.992, 7.23, 17.402], [4.744, 6.414, 20.824], [3.619, 0.789, 20.591], [0.849, 10.274, 18.895], [8.003, 7.834, 23.636], [0.401, 2.556, 20.954], [9.151, 2.883, 24.594], [7.393, 3.0, 20.295], [1.477, 2.959, 24.646], [1.578, 6.384, 24.525], [1.132, 0.967, 23.106], [1.14, 3.558, 17.11], [9.059, 1.924, 20.151], [6.728, 2.813, 14.695], [3.515, 7.601, 18.737], [10.239, 10.063, 22.513], [3.882, 8.003, 22.563], [9.494, 8.124, 22.107], [7.247, 4.471, 15.676], [6.166, 0.27, 24.852], [3.74, 0.009, 16.381], [4.885, 9.823, 20.919], [9.19, 1.695, 15.681], [2.438, 4.659, 19.406], [3.154, 7.901, 20.653], [8.131, 1.638, 13.886], [2.198, 9.747, 20.45], [7.914, 4.526, 23.96], [9.704, 3.75, 18.981], [6.445, 1.151, 22.548], [1.536, 6.897, 21.034], [7.622, 0.913, 18.925], [6.676, 2.965, 24.442], [9.307, 6.259, 23.972], [3.832, 1.153, 22.598], [4.033, 6.241, 24.483], [9.681, 3.087, 16.95], [2.707, 1.349, 24.245], [4.853, 1.307, 17.555], [9.256, 9.337, 11.885], [4.737, 9.97, 10.238], [3.68, 3.826, 16.002], [2.824, 5.713, 12.507], [8.223, 10.231, 14.122], [6.708, 7.571, 18.357], [8.198, 9.834, 16.679], [9.648, 5.352, 12.803], [4.902, 7.681, 13.932], [4.729, 2.545, 20.6], [7.929, 5.504, 19.934], [6.005, 5.79, 16.349], [5.053, 8.99, 16.382], [2.853, 9.498, 14.527], [7.312, 9.099, 20.18], [1.278, 6.789, 17.466]]}, "structure_after_r2SCAN": {"cell_angstrom": [10.5, 10.5, 30.0], "elements": "O O O Si O O O Si Si Si O O O O Si O O O O O O O O O O Si Si O O O Si Si O Si O O Si O O O Si Si Si O Si O O Si O O O O O O O O Si O Si O O Si Si O Si O Si Si O Si O O O Hf O O Hf O O Hf O O O Hf O O Hf Hf Hf O O Hf Hf O O O Hf Hf O O O O O O O Hf O Hf Hf Hf O O O O O O O Hf O O Hf O O Hf O Hf O O O Hf Hf O Hf O O O O O O O O Hf Hf O Ra O Ra O O O Ra Ra Ra O Ra O O O Ra Ra", "tags": "1001110110101101100000101001101011100010000010100111001000101100001101112212211111121222211122112122221221111212122211112211211111112121122221211111111111111111", "positions_angstrom": [[7.034, 1.302, 12.067], [8.244, 7.063, 5.148], [1.873, 1.411, 6.967], [3.195, 4.241, 12.036], [0.674, 7.366, 12.12], [2.252, 6.271, 10.152], [1.326, 9.439, 7.236], [6.796, 6.575, 10.496], [9.763, 2.698, 9.566], [7.905, 9.722, 8.443], [7.261, 3.804, 11.877], [9.821, 8.393, 6.426], [8.115, 6.941, 11.309], [1.878, 3.394, 12.555], [4.308, 3.884, 6.356], [1.003, 0.936, 13.084], [5.66, 5.768, 11.379], [9.495, 9.501, 8.773], [7.973, 9.884, 5.233], [5.726, 4.216, 5.633], [7.394, 2.097, 5.5], [3.8, 10.243, 7.461], [9.713, 2.75, 12.956], [7.485, 3.846, 7.55], [7.205, 5.679, 9.217], [7.238, 3.66, 5.937], [0.405, 1.994, 6.716], [0.398, 2.3, 10.683], [6.719, 5.51, 13.734], [1.698, 5.361, 7.703], [2.11, 6.991, 11.6], [2.68, 9.256, 8.084], [3.468, 3.912, 10.482], [3.282, 9.76, 10.941], [8.354, 2.092, 10.034], [7.784, 0.582, 7.562], [1.443, 4.853, 6.172], [3.001, 4.612, 5.662], [5.837, 2.875, 9.974], [8.394, 4.509, 5.158], [8.338, 4.94, 8.407], [3.43, 1.327, 7.357], [1.965, 6.646, 8.642], [0.536, 7.417, 8.699], [6.014, 9.173, 10.685], [4.382, 4.26, 7.96], [9.475, 4.301, 9.42], [0.031, 8.687, 7.829], [7.431, 8.528, 7.405], [2.287, 9.723, 9.638], [3.11, 1.516, 14.75], [5.922, 7.776, 9.86], [0.649, 3.451, 6.08], [0.347, 5.81, 5.369], [7.248, 9.922, 9.875], [4.195, 2.248, 6.269], [9.213, 5.822, 5.684], [9.158, 5.789, 7.311], [6.048, 4.689, 12.529], [9.852, 1.128, 5.836], [4.59, 3.97, 12.865], [0.63, 2.33, 12.317], [8.248, 0.815, 6.009], [3.086, 7.684, 8.024], [8.273, 8.459, 5.989], [10.147, 2.132, 8.112], [2.508, 0.467, 13.644], [4.42, 3.298, 9.313], [3.798, 1.894, 8.829], [7.059, 2.431, 10.954], [3.173, 0.339, 12.134], [3.141, 8.273, 11.636], [8.828, 1.445, 22.588], [4.904, 10.282, 23.288], [1.975, 10.197, 17.42], [3.63, 3.139, 24.486], [5.103, 6.602, 22.976], [7.169, 3.502, 17.357], [9.637, 10.64, 20.56], [3.826, 4.767, 20.324], [4.952, 4.484, 18.71], [6.289, 8.954, 12.211], [10.006, 1.656, 18.403], [2.524, 8.164, 24.232], [9.954, 9.071, 18.154], [0.736, 4.815, 22.793], [4.997, 3.069, 22.946], [7.458, 1.402, 24.124], [0.066, 6.811, 22.776], [8.895, 4.935, 15.783], [8.68, 4.323, 22.343], [5.93, 2.604, 18.696], [2.284, 4.818, 24.095], [3.085, 10.119, 24.681], [3.108, 6.573, 16.26], [6.814, 7.329, 21.986], [10.165, 3.013, 23.052], [0.861, 3.338, 19.218], [5.703, 8.55, 23.777], [6.552, 6.39, 24.473], [3.49, 4.722, 22.45], [6.018, 4.788, 22.569], [2.076, 1.77, 19.237], [8.418, 9.923, 24.086], [0.829, 8.76, 23.323], [4.689, 7.342, 17.382], [4.45, 6.572, 20.851], [3.321, 0.971, 20.591], [0.556, 10.474, 18.878], [7.679, 8.024, 23.647], [0.068, 2.745, 20.993], [8.826, 3.072, 24.605], [7.027, 3.121, 20.323], [1.153, 3.148, 24.658], [1.254, 6.573, 24.537], [0.808, 1.156, 23.117], [0.79, 3.841, 17.187], [8.725, 2.104, 20.16], [6.582, 2.921, 14.628], [3.254, 7.743, 18.754], [9.915, 10.252, 22.524], [3.557, 8.192, 22.574], [9.168, 8.321, 22.12], [6.939, 4.608, 15.631], [5.841, 0.459, 24.863], [3.497, 0.122, 16.357], [4.574, 9.993, 20.928], [9.006, 1.915, 15.698], [2.095, 4.853, 19.481], [2.884, 8.107, 20.647], [8.049, 1.767, 13.894], [1.903, 9.934, 20.441], [7.59, 4.716, 23.971], [9.333, 3.904, 19.044], [6.121, 1.341, 22.559], [1.254, 7.124, 21.066], [7.328, 1.094, 18.893], [6.351, 3.154, 24.454], [8.982, 6.448, 23.983], [3.507, 1.343, 22.61], [3.709, 6.43, 24.495], [9.35, 3.308, 16.994], [2.383, 1.538, 24.256], [4.56, 1.457, 17.564], [9.12, 9.363, 11.939], [4.712, 10.02, 10.28], [3.347, 3.948, 16.125], [2.819, 5.781, 12.489], [8.145, 10.379, 14.171], [6.436, 7.664, 18.293], [7.844, 9.965, 16.706], [9.503, 5.464, 12.919], [4.705, 7.693, 13.934], [4.398, 2.739, 20.639], [7.482, 5.642, 20.014], [5.62, 5.907, 16.189], [4.802, 9.104, 16.378], [2.678, 9.618, 14.498], [7.094, 9.242, 20.168], [0.968, 6.874, 17.584]]}, "run_times": ["melt and quench of 2 cells with the learned potential PET-MAD, 64 runs (160 atoms): 1,939 to 7,159 s each on 4 vCPUs (AMD EPYC, Intel Xeon).", "r²SCAN relaxation, 127 runs (160 atoms): 325 to 2,593 s each on 16 vCPUs (AMD EPYC, Intel Xeon).", "HSE06 single point, 4 runs (160 atoms): 514 to 801 s each on 16 vCPUs (AMD EPYC, Intel Xeon)."]}